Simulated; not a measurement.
{"formula": "Li6TeO6", "space_group": "R-3", "property": "band gap", "method": {"name": "HSE06, without phonons or spin–orbit coupling, but for the values that name the coupling", "program": "dft", "known_error": "In our tests on crystals other than halides to which it gave 4 to 6 eV, HSE06 missed 14 measured band gaps by 0.4 eV on average, nearly always too narrow, and 28 edges of absorption by as much, either way."}, "notes": ["HSE06's band edges were sought on its k-mesh, at points where the ground state's bands lie at or near their edges, and where its own levels pointed to a narrower gap. So a place that symmetry doesn't fix is usually taken from those bands, and is only rough.", "The change that spin–orbit coupling makes to the gap is from HSE06 made self-consistent with it.", "Coordinates of k are in the reciprocal axes of the conventional cell."], "caution": "The crystal's structure or ground state is in some doubt; see the notes after the results.", "values": {"band_gap_eV": 5.04, "gap_type": "indirect", "valence_top_at": "near k = (0.63, 0.25, 0)", "conduction_bottom_at": "Γ", "least_direct_gap_eV": 5.26, "least_direct_gap_at": "Γ", "band_gap_with_spin_orbit_eV": 5.05, "least_direct_gap_with_spin_orbit_eV": 5.27}, "structure": {"cell": {"a": 7.885, "c": 6.955}, "sites": [["Li", "18f", 0.0935, 0.3988, -0.0068], ["Te", "3a", 0, 0, 0], ["O", "18f", 0.1086, 0.6034, 0.8262]], "relaxed_in": "r²SCAN", "starting_structure": "a calculated one from the Alexandria database"}, "ground_state": {"method": "r²SCAN", "program": "dft", "energy_above_hull_meV_per_atom": 0, "band_gap_eV": 3.9, "band_gap_with_spin_orbit_eV": 3.9, "magnetic_order": "none"}, "notes_on_the_results": {"notes": ["The remaining notes are on the crystal's structure and ground state.", "The crystal's relaxation moved far from the starting structure.", "Learned potentials relaxed some other structures of this formula and put them higher, and DFT didn't calculate them, so one may still be lower."]}, "run_times": {"this_property": ["HSE06 single point with band energies, 2 runs (13 atoms, 54 k-points): 10 s (bands at 3 k-points) and 10 s (bands at 1 k-point) on 16 vCPUs (Intel Xeon).", "HSE06+SOC single point with band energies (13 atoms, 54 k-points, bands at 1 k-point): 31 s on 16 vCPUs (AMD EPYC).", "Together these used 14 vCPU-minutes."]}}